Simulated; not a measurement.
{"formula": "MgSnAsP", "space_group": "Cc", "property": "surface energy and band edges", "of": {"face": "(0 0 1)", "terminations": ["AsP, with MgSn at 1.46 Å beneath it as cut", "MgSn, with AsP at 1.46 Å beneath it as cut"]}, "method": {"name": "r²SCAN+rVV10 on a slab", "program": "dft"}, "notes": ["The cut breaks 2.8 Mg–As (2.61 Å), 2.8 Mg–P (2.54 Å), 2.8 Sn–As (2.60 Å) and 2.8 Sn–P (2.52 Å) bonds per nm², for the two new faces together.", "The slab's two sides differ, so its energy and stress are their means, and any pair of numbers is in the order of the terminations.", "The slab is bare and stoichiometric. A learned potential (PET-OMat) chose its cut.", "The values leave out spin–orbit coupling.", "The remaining notes are on the crystal's structure and ground state.", "The gap in r²SCAN+rVV10 is typically 20 to 30% too narrow, by our tests."], "caution": "Some of these results are doubtful; see the notes after them.", "structure": {"cell": {"a": 8.455, "b": 8.457, "c": 7.181, "beta": 125.78}, "sites": [["Mg", "4a", 0, 0.1332, 0], ["Sn", "4a", 0.0102, 0.3784, 0.5001], ["As", "4a", 0.131, 0.1234, 0.7495], ["P", "4a", 0.1301, 0.3782, 0.2507]], "relaxed_in": "r²SCAN+rVV10", "starting_structure": "a calculated one from the Open Quantum Materials Database", "slab": {"atoms": 32, "thickness_A": 23.3, "surface_cell": {"a": 5.98, "b": 5.98, "gamma": 90.0}}}, "values": {"mean_surface_energy_J_per_m2": null, "ionisation_energy_eV": null, "electron_affinity_eV": null}, "ground_state": {"method": "r²SCAN+rVV10", "program": "dft", "energy_above_hull_meV_per_atom": 2, "magnetic_order": "none"}, "notes_on_the_results": {"notes": ["As cut, the slab has an electric field inside, from a polar cut or from charge that passes between its sides, and it wasn't relaxed. Another termination of this face needn't have one. Such a field tilts a slab's levels, and makes its energy depend on its thickness. So its figures are unreliable, and none is given as a value."], "on_the_method": {"known_error": "None applies, since it gives no value."}}, "run_times": {"this_property": ["The learned potential PET-OMat, first guess at the structure, which DFT may not use (8 atoms): 13 s on 4 vCPUs (AMD EPYC).", "The learned potential PET-OMat, screening and relaxations of candidate slabs, 4 runs (at most 128 atoms): from 57 s (1 face) to 3.2 min (14 faces) on 16 vCPUs (AMD EPYC), summing to 6.8 min.", "r²SCAN+rVV10 relaxation in a fixed cell, 14 runs (cell with vacuum): from 16 s (24 atoms, 9 k-points, 4 steps) to 4.5 min (64 atoms, 24 k-points, 7 steps) on 16 vCPUs (AMD EPYC), summing to 19 min.", "r²SCAN+rVV10 single point, 7 runs: from 11 s (8 atoms, 54 k-points) to 36 s (24 atoms, 9 k-points, cell with vacuum) on 4 vCPUs (AMD EPYC), summing to 2.4 min.", "r²SCAN+rVV10 single point, 29 runs: from 7 s (16 atoms, 30 k-points) to 3.0 min (64 atoms, 40 k-points, cell with vacuum) on 16 vCPUs (AMD EPYC), summing to 29 min.", "r²SCAN+rVV10 single point with band energies, 4 runs (cell with vacuum): from 55 s (40 atoms, 9 k-points, bands at 20 k-points) to 2.7 min (64 atoms, 15 k-points, bands at 22 k-points) on 16 vCPUs (AMD EPYC), summing to 6.1 min.", "r²SCAN+rVV10 single point with band energies, 2 runs (8 atoms, bands at 1 k-point): 7 s (32 k-points) and 11 s (75 k-points) on 4 vCPUs (AMD EPYC).", "HSE06 single point with band energies (8 atoms, 75 k-points, bands at 3 k-points): 31 s on 16 vCPUs (AMD EPYC).", "HSE06 single point, 6 runs (cell with vacuum): from 28 s (24 atoms, 4 k-points) to 3.0 min (48 atoms, 6 k-points) on 16 vCPUs (AMD EPYC), summing to 9.7 min.", "Together these used 19 vCPU-hours.", "These runs were for 7 cuts of its faces together."]}}